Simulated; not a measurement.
{"formula": "MgZnTeSe", "space_group": "R3m", "property": "doping limits", "method": {"name": "r²SCAN+rVV10 supercells of the charged native defects, at one k-point, corrected for their size, and set against HSE06's band edges", "program": "VASP 6.6.1, with our DFT code for the band edges and the permittivity, and pydefect 0.10.1 for the correction", "known_error": "Where two crystals' limits differed by 0.75 eV or more, the one with the lower value had reached the higher measured carrier density in 26 of 26 p-type pairs, mostly against three oxides, and 36 of 47 n-type ones, and in wide gaps the limits can be too hopeful by 0.7 eV or more."}, "notes": ["A limit is the Fermi level at which the first of these native defects costs nothing, and says nothing of whether a dopant dissolves or is shallow.", "The remaining notes are on the crystal's structure and ground state.", "The gap in r²SCAN+rVV10 is typically 20 to 30% too narrow, by our tests.", "With spin–orbit coupling a gap in r²SCAN+rVV10 is usually too narrow, so it needn't be nearer the real one than the gap without."], "structure": {"cell": {"a": 4.263, "c": 20.817}, "sites": [["Mg", "3a", 0, 0, 0], ["Zn", "3a", 0, 0, 0.4881], ["Te", "3a", 0, 0, 0.8654], ["Se", "3a", 0, 0, 0.37]], "relaxed_in": "r²SCAN+rVV10", "starting_structure": "a calculated one, made by putting other elements into a structure from the Materials Project or the Crystallography Open Database and relaxing it with the learned potential PET-OMat"}, "values": {"host_band_gap_eV": 2.54, "p_type_limit_above_valence_band_eV": -0.36, "n_type_limit_below_conduction_band_eV": 0.26, "growth_for_these_limits": "the best for each doping"}, "ground_state": {"method": "r²SCAN+rVV10", "program": "our DFT code", "energy_above_hull_meV_per_atom": 38, "magnetic_order": "none"}, "notes_on_the_results": {"notes": ["The limits are from vacancies of Mg, Zn, Te and Se; interstitial Mg, Zn, Te and Se; the antisites Se on Mg, Se on Zn, Te on Mg, Te on Zn, Mg on Se, Mg on Te, Zn on Se and Zn on Te. Net charges are in brackets, with any spin. With its electrons paired, each is taken at its usual charges, or, if it has none, at growing charges of both signs, up to one that is too great for it, and beyond 4 only as far as its ions' full charges lead. Unpaired electrons are tried where one of those states has a level for them. A listed state needn't be the defect's stable one anywhere in the gap, and at a high charge may include carriers that the host traps beside it. The supercell has 48 atoms, and its images lie 11.3 Å apart. There, at one mean-value k-point, away from Γ, VASP relaxed 101 defect structures with PBEsol, and then, with r²SCAN+rVV10, each defect's best at each charge that it held. A relaxation stops, often at its first step in the second functional, once it is predicted to gain under 4 meV more in the first or 8 meV in the second, and that gain is counted. One that runs out of steps may have up to 50 meV left. The size correction (after Kumagai and Oba) uses a static permittivity of 8.4.", "Aligned by the mean electrostatic potential, HSE06's valence-band top lies 0.27 eV below r²SCAN+rVV10's, and its conduction-band bottom 0.10 eV above r²SCAN+rVV10's, whose gap is 2.16 eV with the supercell's settings. These values leave out spin–orbit coupling, which narrows the ground state's gap by 0.25 eV. The chemical potentials are bounded by the crystal's competing phases, calculated in our DFT code with r²SCAN+rVV10 at 0 K. Any lower form of its own formula is ignored. These energies put the crystal 38 meV per atom above its competing phases of other formulas, so it is taken as level with them, which narrows the chemical potentials' range or fixes them.", "p-type limit: −0.36 eV, counted from the valence-band top into the gap, and so inside the band. Only with the Fermi level there would interstitial Zn (2+) cost nothing. In a gap this wide, the error in that edge leaves it open whether p-type doping is hindered. This is with chemical potentials, counted from the elements at 0 K, of −2.36 eV for Mg, −1.07 eV for Zn, 0.00 eV for Te and −0.59 eV for Se, in equilibrium with elemental Te, solid MgSe from the Materials Project, solid ZnTe from the Materials Project and solid ZnSe from the Materials Project.", "In that growth, with the Fermi level at the valence-band top, the formation energies, in the order in which the donors would pin it, are 0.72 eV for interstitial Zn (2+), 0.90 eV for interstitial Mg (2+), 1.10 eV for Te on Zn (2+), 1.56 eV for the Te vacancy (2+), 1.66 eV for Te on Mg (2+), 1.94 eV for Se on Zn (2+), 2.07 eV for the Se vacancy (2+), 4.53 eV for Mg on Se (4+), 4.55 eV for Zn on Se (4+), 4.78 eV for Mg on Te (4+), 1.38 eV for Te on Zn (+, spin 1/2), 4.21 eV for Zn on Se (3+, spin 1/2), 2.85 eV for Se on Mg (2+), 4.35 eV for Mg on Te (3+, spin 1/2), 1.46 eV for Te on Mg (+, spin 1/2), 4.70 eV for Mg on Se (3+, spin 1/2), 3.32 eV for Zn on Te (2+), 3.57 eV for Zn on Se (2+), 1.97 eV for Se on Zn (+, spin 1/2), 2.18 eV for interstitial Zn (+, spin 1/2), 4.44 eV for Mg on Te (2+), 4.60 eV for Mg on Se (2+), 2.42 eV for Se on Mg (+, spin 1/2), 3.05 eV for the Se vacancy (+, spin 1/2), 3.64 eV for the Te vacancy (+, spin 1/2), 4.02 eV for Zn on Te (+, spin 1/2), 4.80 eV for Zn on Se (+, spin 1/2), 5.47 eV for Mg on Te (+, spin 1/2) and 6.17 eV for Mg on Se (+, spin 1/2). Where a defect costs more at a greater charge, by these energies it never takes that charge with the Fermi level in the gap. Interstitial Zn (2+) has 1 Se at 2.55 Å and 3 Te at 2.66 Å.", "n-type limit: 0.26 eV, counted from the conduction-band bottom into the gap. With the Fermi level there, the Mg vacancy (2−) and the Zn vacancy (2−) cost nothing. This is with chemical potentials, counted from the elements at 0 K, of −1.15 eV for Mg, 0.00 eV for Zn, −1.07 eV for Te and −1.79 eV for Se, in equilibrium with elemental Zn, solid MgSe from the Materials Project and solid ZnTe from the Materials Project.", "In that growth, with the Fermi level at the conduction-band bottom, the formation energies, in the order in which the acceptors would pin it, are −0.52 eV for the Mg vacancy (2−), −0.52 eV for the Zn vacancy (2−), 2.07 eV for the Te vacancy (3−, spin 1/2), 1.50 eV for the Te vacancy (2−), 3.20 eV for Zn on Te (4−), 2.52 eV for Zn on Te (3−, spin 1/2), 1.74 eV for Zn on Te (2−), 3.91 eV for Mg on Te (4−), 3.09 eV for the Se vacancy (3−, spin 1/2), 2.11 eV for the Se vacancy (2−), 3.28 eV for Mg on Te (3−, spin 1/2), 2.21 eV for interstitial Se (2−), 4.72 eV for Zn on Se (4−), 3.74 eV for Zn on Se (3−, spin 1/2), 1.28 eV for the Zn vacancy (−, spin 1/2), 2.60 eV for Se on Mg (2−), 2.89 eV for Zn on Se (2−), 3.04 eV for interstitial Te (2−), 6.54 eV for Mg on Se (4−), 3.40 eV for Mg on Te (2−), 5.34 eV for Mg on Se (3−, spin 1/2), 1.97 eV for the Se vacancy (−, spin 1/2), 2.06 eV for the Te vacancy (−, spin 1/2), 2.15 eV for Zn on Te (−, spin 1/2), 4.62 eV for Mg on Se (2−), 2.92 eV for Zn on Se (−, spin 1/2), 3.13 eV for interstitial Se (−, spin 1/2), 3.41 eV for interstitial Te (−, spin 1/2), 3.54 eV for Se on Mg (−, spin 1/2), 3.73 eV for Mg on Te (−, spin 1/2) and 4.55 eV for Mg on Se (−, spin 1/2). Where a defect costs more at a greater charge, by these energies it never takes that charge with the Fermi level in the gap. For Se on Mg (4−) there is only a rough estimate from PBEsol, by which it would pin the Fermi level later. Around the Mg vacancy (2−), its 3 nearest Se (at first 2.58 Å away) move about 0.1 Å inwards, and its nearest Te (at first 2.80 Å away) moves about 0.15 Å inwards.", "HSE06 often falls short in a gap this wide. DD-RSH-CAM, a hybrid whose exact exchange follows the crystal's screening in r²SCAN, puts the band edges 3.1 eV apart, by our DFT code and without spin–orbit coupling. With its edges in place of HSE06's, the same defects would give a p-type limit of −0.09 eV and an n-type limit of 0.57 eV. In our tests on four oxides and nitrides, published n-type limits lay within about 0.2 eV of DD-RSH-CAM's, and three p-type ones between the two hybrids'.", "Se on Mg (4+), Se on Mg (3+), Se on Zn (4+), Se on Zn (3+), Te on Mg (4+), Te on Mg (3+), Te on Zn (4+), Te on Zn (3+), Zn on Te (4+) and Zn on Te (3+) are left out, since each doesn't hold that charge here, and takes electrons from the valence band or from distant atoms. Whether a defect holds a charge was tested only in PBEsol or r²SCAN, so a state that is left out might be held with the Fermi level between r²SCAN's band edge and HSE06's. The p-type limit lies beyond r²SCAN's own band edge, so such a state could pin the Fermi level sooner. A hole or an electron in a wide orbital that is made of a band's own states is taken to move with that band's edge from r²SCAN to HSE06. The formation energies above include that change, which is 0.27 eV for the Zn vacancy (−, spin 1/2)."]}, "run_times": {"this_property": ["Our DFT code, r²SCAN single point, 2 runs (4 atoms): 8 s (108 k-points) and 24 s (392 k-points) on 4 vCPUs.", "Our DFT code, r²SCAN single point with band energies, 2 runs (4 atoms, 108 k-points): 4 s (bands at 3 k-points) and 12 s (bands at 68 k-points) on 4 vCPUs (Intel Xeon).", "Our DFT code, HSE06 single point (4 atoms, 108 k-points): 14 s on 16 vCPUs (AMD EPYC).", "Our DFT code, r²SCAN single point with band energies (4 atoms, 196 k-points, bands at 4 k-points): 7 s on 4 vCPUs (AMD EPYC).", "Our DFT code, r²SCAN DFPT Γ-point phonons, permittivity and Born charges with their ground state (4 atoms, 196 k-points, further k-points of its own for the field's response): 57 s on 4 vCPUs (AMD EPYC).", "pydefect, finite-size charge corrections, 161 runs: 2 to 3 s each on 4 vCPUs (AMD EPYC), summing to 5.9 min.", "Our DFT code, r²SCAN DFPT permittivity and Born charges with their ground state (4 atoms, 196 k-points, further k-points of its own for the field's response): 57 s on 4 vCPUs (Intel Xeon Platinum 8488C).", "Our DFT code, RPA@r²SCAN dielectric matrix at one q-point with its ground state (4 atoms, 4 k-points, 980 empty bands, 150 eV screening cutoff): 8 s on 16 vCPUs (AMD EPYC).", "Our DFT code, DD-RSH-CAM single point (4 atoms, 108 k-points): 17 s on 16 vCPUs (Intel Xeon 6975P-C).", "Its runs, timed or not, include those on the perfect crystal, and any on an element, but not those behind its hull of competing phases."]}}